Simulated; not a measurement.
{"formula": "Ni3TiSe2S2", "space_group": "Cmm2", "property": "a calculation that gave no result", "of": {"calculation": "a fit to the energies of spin orders", "settings": {"transition": "Néel"}}, "method": {"name": "a fit to the energies of spin orders, for the crystal as relaxed in r²SCAN", "program": "The DFT code for the ground state"}, "notes": ["The remaining notes are on the crystal's structure and ground state.", "r²SCAN's large moments can open a gap in a chalcogenide or pnictide of Fe, Co or Ni that is really a metal, as FeSe is, though a real gap may also be over twice as wide.", "r²SCAN can choose the wrong magnetic order, or give one to a crystal that really has none."], "caution": "The crystal's structure or ground state is in some doubt; see the notes after the results.", "structure": {"cell": {"a": 7.458, "b": 7.827, "c": 5.375}, "sites": [["Ni", "2a", 0, 0, 0], ["Ni", "4c", 0.25, 0.25, 0.4588], ["Ti", "2a", 0, 0, 0.5014], ["Se", "4e", 0, 0.2556, 0.7465], ["S", "4d", 0.2444, 0, 0.247]], "relaxed_in": "r²SCAN", "starting_structure": "a calculated one from the Open Quantum Materials Database"}, "ground_state": {"method": "r²SCAN", "program": "dft", "energy_above_hull_meV_per_atom": 99, "magnetic_order": "antiferromagnetic"}, "notes_on_the_results": {"notes": ["The calculation in r²SCAN gave no ordering temperature. The couplings were to be fitted to the energies of collinear orders. 14 runs were made, in cells of up to 16 atoms, of which 5 are left out, for moments that changed their sizes or directions. The k-meshes have 125 to 250 points. The order's distortion, which is averaged out of the structure, is left out of these runs too. It lowers the calculated order, so the model can understate that order's stability and its ordering temperature. That leaves too few to fix the couplings, so there are no values. Spins that turn over or change size with their order don't follow a Heisenberg model.", "The remaining notes are on the crystal's structure and ground state.", "In its magnetic order, a distortion strains the crystal by up to 0.5% and shifts atoms by up to 0.03 Å, which is averaged out in the structure that is given."]}, "run_times": {"this_calculation": ["r²SCAN single point, 12 runs (spin-polarised): from 11 s to 45 s (both of those: 16 atoms, 5×5×5 k-mesh) on 16 vCPUs, summing to 4.9 min.", "r²SCAN single point, 2 runs (8 atoms, 250 k-points, spin-polarised): 32 to 43 s each on 4 vCPUs.", "Together these used 83 vCPU-minutes."]}}